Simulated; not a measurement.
{"formula": "Na3GaCr2O6", "space_group": "C2/m", "property": "altermagnetism and spin splitting", "method": {"name": "r²SCAN+U (U = 1 eV on Cr)", "program": "dft", "known_error": "Its classing of a given order agreed with a second analysis for all 137 antiferromagnets in our tests, so it is as sure as the calculated order and structure."}, "notes": ["The remaining notes are on the crystal's structure and ground state.", "In our tests on oxides, the gap in r²SCAN with a U missed measured ones by 0.5 eV on average, and was about as often too wide as too narrow.", "r²SCAN+U can choose the wrong magnetic order, or give one to a crystal that really has none."], "values": {"is_altermagnet": false, "largest_spin_moment_within_a_sphere_μB": 2.46}, "structure": {"cell": {"a": 5.161, "b": 8.939, "c": 5.573, "beta": 107.98}, "sites": [["Na", "2a", 0, 0, 0], ["Na", "4g", 0, 0.3331, 0], ["Ga", "2d", 0, 0.5, 0.5], ["Cr", "4h", 0, 0.1667, 0.5], ["O", "4i", 0.234, 0, 0.6987], ["O", "8j", 0.2323, 0.3339, 0.6987]], "relaxed_in": "r²SCAN+U (U = 1 eV on Cr)", "starting_structure": "a calculated one from the Alexandria database"}, "ground_state": {"method": "r²SCAN+U", "program": "dft", "energy_above_hull_meV_per_atom": 7, "magnetic_order": "antiferromagnetic"}, "notes_on_the_results": {"notes": ["In the calculated order, spins are opposed in all of the Cr–Cr pairs at 2.98 Å. The real crystal's pattern can be another.", "It isn't an altermagnet, since an inversion takes one spin's atoms to the other's, which makes the two spins' bands the same at every k-point. None of the orders that were searched is one."]}}